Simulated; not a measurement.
{"formula": "Y4MnIn", "space_group": "C2/m", "property": "orbital make-up of the electronic states", "method": {"name": "r²SCAN, with Löwdin's projections of the states", "program": "our DFT code", "known_error": "In our tests on 61 crystals, our DFT code and VASP agreed within 0.05 eV on a centre and 1 point on a share nine times in ten, but another choice of orbitals often changes a share by 10 to 60% of itself, and typically moves a centre by 0.1 eV, or by 0.3 for an early metal's d and 0.7 for a metal's p."}, "notes": ["Our DFT code projects the states on free atoms' orbitals, made orthogonal by Löwdin's method, and our own script averages over energy, so counts and shares are approximate.", "A shell's centre is the mean energy of the middle 80% of its filled states, over all its element's atoms, and its marks are the means around their 10% and 90% points. Its count includes its share of the bonds, so a formally empty shell has one too.", "Energies are from the Fermi level, and states are counted down to −12 eV, or −17 for Y 4d, In 5s and In 5p. A shell may have gaps between its marks, so its centre is a mean and needn't be a level. Weight in a distant band can pull a mark far out, and the centre too.", "Densities of states are of both spins, and are converged to about 5%, except beside narrow peaks and in dips. Those at the Fermi level are averaged over about 0.1 eV, so beside a steep edge they take in its tail.", "The rest of the states lies in shells that aren't named, such as most elements' outer s, or in no orbital, as between the atoms. Most metals' empty p shells aren't projected on, so their neighbours' counts and shares take in part of that weight.", "The d shell of Y is wide enough to take in part of the neighbours' states, so its weight in the filled states and at the Fermi level can be too high.", "These states are calculated without spin–orbit coupling, which would split In 5p.", "The remaining notes are on the crystal's structure and ground state.", "r²SCAN can give a metal moments that are too large, or that the real one lacks, and can choose the wrong order."], "structure": {"cell": {"a": 16.897, "b": 5.608, "c": 7.957, "beta": 116.8}, "sites": [["Y", "4i", 0.0229, 0, 0.7224], ["Y", "4i", 0.1712, 0, 0.2197], ["Y", "4i", 0.3504, 0, 0.0888], ["Y", "4i", 0.3904, 0, 0.5915], ["Mn", "4g", 0, 0.2827, 0], ["In", "4i", 0.1969, 0, 0.66]], "relaxed_in": "r²SCAN", "starting_structure": "a calculated one from the Alexandria database"}, "values": {"filled_shells": {"Y 4d": {"electrons_per_atom": 2.1, "centre_eV": -1.22, "lower_mark_eV": -3.4, "upper_mark_eV": -0.2}, "Mn 3d": {"electrons_per_atom": 5.6, "centre_eV": -2.77, "lower_mark_eV": -3.2, "upper_mark_eV": -0.7}, "In 5s": {"electrons_per_atom": 1.2, "centre_eV": -5.61, "lower_mark_eV": -6.3, "upper_mark_eV": -3.5}, "In 5p": {"electrons_per_atom": 2.7, "centre_eV": -1.59, "lower_mark_eV": -3.0, "upper_mark_eV": -0.4}}, "states_at_the_fermi_level_per_eV_per_atom": 0.72, "mean_states_per_eV_per_atom_in_ranges_from_the_fermi_level": {"−1.5 to 0 eV": 1.01, "−0.3 to 0 eV": 0.9, "0 to 0.3 eV": 0.73, "0 to 1.5 eV": 1.01}, "shares_at_the_fermi_level_percent": {"Y 4d": 67, "Mn 3d": 13, "In 5p": 9, "the rest": 11}, "states_at_the_fermi_level_per_eV_per_atom_of_its_element": {"Y 4d": 0.73, "Mn 3d": 0.54, "In 5s": 0.019, "In 5p": 0.37}}, "ground_state": {"method": "r²SCAN", "program": "our DFT code", "energy_above_hull_meV_per_atom": 61, "magnetic_order": "antiferromagnetic"}, "notes_on_the_results": {"notes": ["Within 1.5 eV of the Fermi level the density of states, per eV and atom and averaged over about 0.1 eV, is highest (1.32) at +1.35 eV. Within 1.5 eV of the Fermi level it is lowest (0.68) at the lower end of that range.", "The remaining notes are on the crystal's structure and ground state.", "The crystal's relaxation began in space group C2/c with 12 atoms in the primitive cell, and didn't keep that symmetry."]}, "run_times": {"this_property": ["Our DFT code, r²SCAN single point with density of states (24 atoms, 105 k-points, 520-point k-mesh for the density of states, spin-polarised): 4.4 min on 16 vCPUs (AMD EPYC)."]}}